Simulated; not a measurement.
{"formula": "Nb2Fe5GaB2", "space_group": "P4/mbm", "property": "relaxed structure and formation energy", "method": {"name": "r²SCAN", "program": "dft", "known_error": "On magnetic metals in our tests, it missed measured formation enthalpies by 0.08 eV per atom and volumes by 2% on average. Its competing phases and elements may have used any of our builds. Put on one zero, their energies agreed within 0.13 meV per atom in nine of ten, but about one magnetic run in fifty ended in another state."}, "notes": ["A learned potential took the relaxation's first steps, and DFT finished it. No distortion of lower symmetry was looked for, except any that an order of spins or orbitals brings, so the crystal may be unstable against one.", "The hull is built from a list of measured and predicted phases of these elements, in the same method. Most of those were relaxed by a learned potential and then loosely by DFT, which in a few left the potential's cell as it was.", "In our tests the cohesive energies of 22 transition metals missed by 0.4 eV per atom on average, and a compound carries its elements' errors in proportion.", "The states at the Fermi level are averaged over about 0.1 eV.", "A label such as Fe1 counts that element's sites, in the structure's order.", "Our list of phases has no other structure of this formula, so none was compared.", "r²SCAN puts the magnetic metals Cr, Fe and Co too low in energy beside many of their compounds, so one that has been made can seem unstable, most of all where that element is among its competing phases. In our tests, the formation energies of CoSb, Co₂P, Zr₂Co, HfCo₂, FeGe, FeSi and Cr₃Si lay about 0.1 to 0.2 eV per atom above measured ones, but those of Pt's alloys with Cr or Fe (CrPt₃, FePt, FePt₃ and Fe₃Pt) lay about as far below.", "r²SCAN can give a metal moments that are too large, or that the real one lacks, and can choose the wrong order."], "caution": "Some of these results are doubtful; see the notes after them.", "values": {"formation_energy_eV_per_atom": -0.22, "energy_above_hull_meV_per_atom": 174, "cohesive_energy_eV_per_atom": 5.36, "band_gap_eV": 0.0, "states_at_fermi_level_per_eV_per_atom": 0.51, "unenhanced_sommerfeld_coefficient_mJ_per_K2_per_mol_of_atoms": 1.19, "density_g_per_cm3": 8.24, "volume_Å3_per_atom": 11.21, "magnetic_order": "ferrimagnetic", "kind_of_order_is_decided_in_this_method": true, "net_moment_μB_per_formula_unit": 1.66, "dimensions_of_bonding": 3, "is_polar": false, "nearest_neighbours_Å": {"Fe–B": 2.1, "Nb–B": 2.46, "Fe–Ga": 2.49}, "neighbours": {"Nb": "3 B (1 at 2.46 and 2 at 2.61 Å), 10 Fe (2 at 2.64, 4 at 2.71 and 4 at 2.72 Å) and 2 Nb at 3.03 Å", "Fe1": "4 B at 2.10 Å, 4 Fe at 2.46 Å and 4 Nb at 2.64 Å", "Fe2": "2 B at 2.10 Å (92° apart), 4 Fe (1 at 2.46, 1 at 2.61 and 2 at 2.80 Å), 2 Ga at 2.49 Å and 4 Nb (2 at 2.71 and 2 at 2.72 Å)", "Ga": "8 Fe at 2.49 Å [cube]", "B": "6 Fe at 2.10 Å and 3 Nb (1 at 2.46 and 2 at 2.61 Å)"}, "shortest_distances_of_other_pairs_Å": {"Ga–Ga": 3.03, "Nb–Ga": 3.17}, "lowest_mixture_of_other_formulas": [{"formula": "Fe5Ga", "space_group": "C2/m", "share_of_atoms": 0.6, "formation_energy_eV_per_atom": -0.09, "structure_is_by_analogy": true}, {"formula": "NbB", "space_group": "Cmcm", "share_of_atoms": 0.4, "formation_energy_eV_per_atom": -0.851, "structure_is_from": "the Materials Project"}], "energy_above_that_mixture_meV_per_atom": 174}, "structure": {"cell": {"a": 8.609, "c": 3.026}, "sites": [["Nb", "4g", 0.178, 0.678, 0], ["Fe", "2c", 0, 0.5, 0.5], ["Fe", "8j", 0.0645, 0.2211, 0.5], ["Ga", "2a", 0, 0, 0], ["B", "4g", 0.3803, 0.8803, 0]], "relaxed_in": "r²SCAN", "before_relaxation": {"source": "a calculated one from the Alexandria database", "space_group": "P4/mbm", "cell": {"a": 8.709, "c": 2.918}, "sites": [["Nb", "4g", 0.1766, 0.6766, 0], ["Fe", "2c", 0, 0.5, 0.5], ["Fe", "8j", 0.0681, 0.2196, 0.5], ["Ga", "2a", 0, 0, 0], ["B", "4g", 0.3785, 0.8785, 0]]}}, "notes_on_the_results": {"notes": ["The formation energy is relative to bcc Nb, ferromagnetic bcc Fe, α-Ga and α-rhombohedral B.", "In its magnetic order, a distortion strains the crystal by up to 0.9% and shifts atoms by up to 0.05 Å, which is averaged out in the structure that is given."]}, "run_times": {"relaxation_and_ground_state": ["The learned potential PET-OMat, first guess at the structure, which DFT may not use (20 atoms): 9 s on 4 vCPUs (Intel Xeon).", "r²SCAN single point, 3 runs (20 atoms): from 20 s (224 k-points, light settings) to 39 s (40 k-points, spin-polarised) on 4 vCPUs (Intel Xeon), summing to 95 s.", "r²SCAN single point, 96 runs (spin-polarised): from 7 s to 3.8 min (both of those: 20 atoms, 224 k-points, light settings) on 16 vCPUs, summing to 1.8 h.", "r²SCAN relaxation, 9 runs (spin-polarised): from 30 s (20 atoms, 162 k-points, 7 steps) to 92 s (20 atoms, 144 k-points, 11 steps) on 16 vCPUs, summing to 9.6 min.", "r²SCAN single point, 10 runs (spin-polarised, light settings): from 6.3 min (20 atoms, 224 k-points) to 16 min (40 atoms, 162 k-points) on 32 vCPUs (Intel Xeon), summing to 90 min.", "r²SCAN single point, with its SCF unconverged (40 atoms, 162 k-points, spin-polarised, light settings): 13 min on 16 vCPUs (Intel Xeon).", "r²SCAN single point with band energies (20 atoms, 400 k-points, bands at 195 k-points, spin-polarised): 77 s on 16 vCPUs (Intel Xeon).", "Together these used 83 vCPU-hours."]}}